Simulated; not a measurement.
{"material": "amorphous Ge₃₆As₂₇P₇Te₃₀", "family": "infrared chalcogenide glasses", "design": {"base": "Ge", "second": "Te", "second_percent": 30, "third": "As", "third_percent": 27, "fourth": "P", "fourth_percent": 7}, "nominal_atomic_percent": {"As": 27.0, "Ge": 36.0, "P": 7.0, "Te": 30.0}, "method": "One cell of this glass, which learned potentials quenched from the melt and DFT then relaxed. One cell's values scatter about the glass's. The melts were cooled under a load, which was chosen to bring six trial glasses near their measured densities. So fast a quench leaves more disorder than a real glass has, and the composition may really crystallise or unmix. VASP then calculated the cells in r²SCAN+rVV10 at one k-point, without spin. A learned potential proposes how the ions follow a strain or a field, and directions in which it slides are pinned. That can leave one cell's modulus a fifth too high. The moduli are Voigt's averages, an upper bound. Neighbours are counted within 0.4 Å of the sum of their covalent radii but not across four-membered rings, and their means are over the atoms. The mean bond length averages each kind of bond's median. The formation energy is from the elements' crystals and molecules, with no correction. The electrons' responses are plain r²SCAN's. The spectrum is of independent electrons on a finer mesh, with the empty bands raised by HSE06's shift. Tauc's line is fitted where α is 100,000 to 400,000 per cm. The index is at 1550 nm, from that spectrum alone. The index leaves out the defects' absorption, below the Tauc gap or under 0.25 eV in r²SCAN. A nearly gapless cell's index can be a fifth from the others'.", "check_against_measurements": {"summary": "Against measurements on chalcogenide films and glasses, this method's mean error, and its root-mean-square error in a change, were: density 3% low and 4% (32 cases, and 1 with no value); Young's modulus 14% low and 20% (32 cases); index 7% high and 11% (18 cases); dielectric constant κ 4% high and 24% (8 cases, and 2 with no value); Tauc gap 22% low and 29% (27 cases). Over amorphous materials of all sorts, they were 1% high and 2% for 50 bond lengths, and 1% high and 13% for 53 coordination numbers. Between like materials the Tauc gap did no better than predicting no change. There were too few cases to judge dielectric constant κ. No formation energy or thermal conductivity was compared.", "properties": {"density": {"bar": "met", "least_change_taken_as_resolved": "10%"}, "Young's modulus": {"bar": "missed, with an error in a change of 20%, against a bar of 13% and 44% for predicting no change", "least_change_taken_as_resolved": "22%"}, "refractive index": {"bar": "missed, with an error in a change of 11%, against a bar of 3.5% and 22% for predicting no change", "least_change_taken_as_resolved": "13%"}, "mean bond length": {"bar": "missed, with an error in a change of 2.7% among films, against a bar of 2% and 22% for predicting no change", "least_change_taken_as_resolved": "4%"}, "mean coordination number": {"bar": "missed, with an error in a change of 13% (15% among films), against a bar of 10% and 69% for predicting no change", "least_change_taken_as_resolved": "17%"}}, "failed": {"Tauc gap, between like materials": "an error in a change of 29%, against a bar of 9% and 24% for predicting no change"}}, "atoms_in_the_cell": {"As": 27, "Ge": 36, "P": 7, "Te": 30}, "density_g_per_cm3": 5.202, "youngs_modulus_gpa": 30.759, "mean_coordination": 3.16, "mean_bond_length_angstrom": 2.575, "formation_energy_ev_per_atom": 0.101, "bulk_modulus_gpa": 25.122, "shear_modulus_gpa": 11.868, "failures": [], "structure_from_the_learned_potential": {"cubic_cell_side_angstrom": 14.053, "positions_angstrom": {"As": [[3.596, 0.369, 8.034], [4.386, 9.61, 1.225], [8.207, 3.571, 8.847], [11.64, 8.834, 6.512], [10.033, 11.243, 0.456], [8.42, 5.603, 0.287], [4.051, 12.731, 4.186], [5.417, 5.619, 11.026], [11.952, 10.763, 1.978], [10.363, 13.047, 12.312], [8.603, 3.015, 11.306], [4.972, 1.719, 13.117], [11.412, 7.936, 12.75], [2.553, 2.086, 12.896], [8.374, 6.835, 4.83], [4.05, 1.12, 3.662], [12.683, 12.094, 12.41], [8.723, 3.591, 1.878], [11.928, 5.634, 9.814], [12.21, 4.731, 1.181], [9.423, 11.068, 4.551], [5.094, 14.014, 0.799], [10.804, 4.199, 11.492], [4.278, 3.535, 10.23], [6.867, 12.745, 13.689], [0.592, 0.145, 9.824], [1.769, 3.047, 0.956]], "Ge": [[8.521, 0.623, 6.577], [5.176, 10.987, 13.395], [8.468, 8.012, 1.205], [6.038, 4.543, 4.595], [6.898, 5.629, 9.024], [3.241, 4.82, 8.378], [13.443, 11.31, 5.591], [6.689, 9.549, 2.135], [2.741, 12.972, 6.244], [10.829, 7.877, 10.257], [1.209, 6.232, 8.903], [12.551, 13.469, 8.516], [4.881, 7.561, 13.725], [8.559, 13.224, 8.746], [12.172, 11.416, 9.888], [7.933, 11.752, 1.619], [13.09, 12.691, 0.887], [0.894, 1.47, 3.154], [3.275, 5.129, 0.713], [2.793, 7.832, 12.264], [8.434, 14.022, 2.68], [7.0, 4.513, 12.602], [9.283, 9.229, 13.205], [1.86, 13.827, 13.297], [10.821, 0.094, 3.633], [4.746, 2.611, 5.504], [13.684, 7.72, 13.684], [13.854, 3.764, 13.647], [6.098, 11.836, 5.257], [6.1, 2.35, 8.989], [1.644, 4.997, 4.906], [4.654, 12.51, 9.298], [12.57, 2.268, 11.928], [10.754, 5.674, 13.448], [9.833, 7.075, 6.787], [2.745, 9.077, 5.415]], "P": [[6.151, 1.096, 2.542], [8.079, 13.038, 4.862], [11.573, 11.923, 3.962], [13.925, 14.012, 12.038], [6.392, 3.276, 2.19], [5.592, 1.111, 7.062], [5.397, 3.687, 0.243]], "Te": [[13.592, 3.795, 4.091], [10.706, 0.678, 10.022], [0.908, 7.123, 6.306], [6.477, 11.298, 7.769], [1.115, 9.72, 13.07], [2.327, 10.79, 7.577], [12.96, 9.054, 8.884], [13.648, 6.754, 2.017], [9.062, 1.714, 0.11], [8.268, 2.96, 5.215], [12.492, 1.103, 1.872], [8.154, 7.871, 8.661], [10.186, 7.569, 3.133], [3.056, 8.044, 9.672], [6.657, 0.176, 10.408], [1.583, 12.715, 1.583], [6.111, 9.186, 11.791], [6.536, 9.212, 4.72], [11.185, 0.831, 6.117], [2.334, 3.039, 6.585], [3.287, 12.151, 11.865], [0.396, 13.9, 5.576], [9.647, 11.006, 10.685], [0.783, 5.85, 12.186], [5.221, 5.988, 7.02], [0.047, 2.735, 9.768], [11.128, 4.914, 7.456], [9.971, 10.749, 7.103], [3.582, 5.832, 3.33], [0.88, 10.106, 3.733]]}}, "structure_relaxed_by_dft": {"cubic_cell_side_angstrom": 14.046, "positions_angstrom": {"As": [[3.509, 0.552, 7.929], [4.401, 9.398, 1.38], [8.154, 3.571, 8.792], [11.605, 8.884, 6.574], [9.993, 11.306, 0.546], [8.41, 5.633, 0.276], [4.13, 12.786, 4.237], [5.303, 5.619, 10.937], [11.882, 10.786, 2.099], [10.358, 13.044, 12.349], [8.539, 3.072, 11.301], [5.006, 1.668, 13.083], [11.364, 7.969, 12.702], [2.585, 2.027, 12.783], [8.375, 6.738, 4.93], [4.085, 1.159, 3.585], [12.715, 12.072, 12.398], [8.798, 3.467, 1.768], [11.955, 5.658, 9.802], [12.255, 4.83, 1.209], [9.488, 11.079, 4.683], [5.079, 13.912, 0.755], [10.761, 4.218, 11.455], [4.196, 3.531, 10.166], [6.845, 12.576, 13.728], [0.555, 0.196, 9.787], [1.804, 2.944, 0.885]], "Ge": [[8.493, 0.629, 6.686], [5.146, 10.806, 13.513], [8.497, 7.955, 1.288], [6.155, 4.566, 4.429], [6.817, 5.619, 8.948], [3.234, 4.84, 8.261], [13.281, 11.529, 5.585], [6.697, 9.37, 2.293], [2.663, 13.094, 6.166], [10.985, 7.969, 10.192], [1.227, 6.312, 8.82], [12.451, 13.577, 8.542], [4.86, 7.456, 13.777], [8.517, 13.143, 8.831], [12.201, 11.467, 9.841], [7.839, 11.631, 1.732], [13.188, 12.55, 0.888], [0.851, 1.389, 2.947], [3.281, 5.058, 0.576], [2.782, 7.807, 12.205], [8.277, 13.82, 2.952], [6.948, 4.616, 12.552], [9.304, 9.246, 13.339], [1.879, 13.755, 13.248], [10.756, 0.463, 3.668], [4.797, 2.685, 5.4], [13.71, 7.745, 13.52], [13.865, 3.762, 13.666], [5.984, 11.609, 5.461], [6.071, 2.336, 8.984], [1.716, 5.035, 4.702], [4.458, 12.552, 9.148], [12.527, 2.268, 12.025], [10.735, 5.696, 13.425], [9.843, 7.147, 6.927], [2.718, 9.282, 5.486]], "P": [[6.152, 1.032, 2.478], [7.994, 12.888, 5.104], [11.475, 12.158, 3.94], [13.93, 14.014, 12.033], [6.474, 3.196, 2.123], [5.56, 1.179, 7.02], [5.426, 3.652, 0.201]], "Te": [[13.646, 3.747, 3.91], [10.56, 0.659, 10.07], [0.931, 7.163, 6.177], [6.257, 10.922, 8.011], [1.147, 9.774, 12.983], [2.148, 10.995, 7.602], [13.122, 9.166, 8.857], [13.681, 6.925, 1.914], [9.005, 1.616, 14.009], [8.408, 2.793, 5.001], [12.475, 0.992, 1.617], [8.292, 7.734, 9.024], [10.204, 7.407, 3.195], [3.085, 8.138, 9.596], [6.561, 0.143, 10.399], [1.677, 12.601, 1.623], [6.152, 9.033, 11.881], [6.702, 8.985, 4.93], [11.217, 0.853, 6.363], [2.36, 3.089, 6.429], [3.467, 12.083, 11.825], [0.33, 0.018, 5.538], [9.67, 10.995, 10.713], [0.814, 5.788, 12.051], [5.175, 6.072, 6.919], [0.008, 2.777, 9.809], [11.172, 4.971, 7.42], [10.064, 10.888, 7.24], [3.728, 5.888, 3.146], [0.834, 10.279, 3.773]]}}, "run_times": ["melt and quench on a learned NEP in LAMMPS, and an anneal on PET-MAD-S 1.6, 6 runs (100 atoms): 795 to 1,470 s each on 4 vCPUs (AMD EPYC, Intel Xeon).", "r²SCAN+rVV10 relaxation in VASP, 6 runs (100 atoms): 308 to 1,675 s each on 16 vCPUs (AMD EPYC, Intel Xeon).", "r²SCAN response to a field in VASP, 3 runs (100 atoms): 1,184 to 3,039 s each on 16 vCPUs (AMD EPYC, Intel Xeon).", "r²SCAN+rVV10 force constants in VASP, 3 runs (100 atoms): 352 to 582 s each on 16 vCPUs (AMD EPYC, Intel Xeon).", "r²SCAN+rVV10 elastic constants in VASP, 6 runs (100 atoms): 618 to 1,393 s each on 16 vCPUs (AMD EPYC).", "HSE06 levels in VASP, 4 runs (100 atoms): 132 to 223 s each on 16 vCPUs (AMD EPYC).", "r²SCAN optical spectrum in VASP, 4 runs (100 atoms): 368 to 599 s each on 16 vCPUs (AMD EPYC).", "r²SCAN response to a field in VASP, with no result: 127 s on 16 vCPUs (AMD EPYC)."]}